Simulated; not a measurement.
{"formula": "In2Sn5Bi2", "space_group": "C2/m", "property": "relaxed structure and formation energy", "method": {"name": "r²SCAN+rVV10", "program": "dft", "known_error": "On compounds with a large volume per atom in our tests, it missed measured formation enthalpies by 0.06 eV per atom and volumes by 1.7% on average. Its competing phases and elements may have used one too. Put on one zero, their energies agreed within 0.13 meV per atom in nine of ten, but about one magnetic run in fifty ended in another state."}, "notes": ["DFT took every step of the relaxation. No distortion of lower symmetry was looked for, except any that an order of spins or orbitals brings, so the crystal may be unstable against one.", "The values with spin–orbit coupling rest on a further run, with no atom moved. All the others leave it out.", "The hull is built from a list of measured and predicted phases of these elements, in the same method. Most of those were relaxed by a learned potential and then loosely by DFT, which in a few left the potential's cell as it was.", "Without spin–orbit coupling, which lowers free atoms of Tl, Pb, Bi and Po, the cohesive energy is too high.", "The states at the Fermi level are averaged over about 0.1 eV.", "A label such as Sn1 counts that element's sites, in the structure's order.", "The formation energy is relative to fcc In, grey Sn and rhombohedral Bi.", "Our list of phases has no other structure of this formula, so none was compared."], "caution": "Some of these results are doubtful; see the notes after them.", "values": {"formation_energy_eV_per_atom": 0.144, "energy_above_hull_meV_per_atom": 162, "cohesive_energy_eV_per_atom": 2.94, "band_gap_eV": 0.0, "states_at_fermi_level_per_eV_per_atom": 0.46, "unenhanced_sommerfeld_coefficient_mJ_per_K2_per_mol_of_atoms": 1.07, "density_g_per_cm3": 8.18, "volume_Å3_per_atom": 28.0, "magnetic_order": "none", "formation_energy_with_spin_orbit_eV_per_atom": 0.145, "band_gap_with_spin_orbit_eV": 0.0, "states_at_fermi_level_with_spin_orbit_per_eV_per_atom": 0.47, "dimensions_of_bonding": 3, "is_polar": false, "nearest_neighbours_Å": {"In–Sn": 3.1, "Sn–Bi": 3.15}, "neighbours": {"In": "7 Sn at 3.10 to 3.58 Å, 3 Bi (1 at 3.16 and 2 at 3.79 Å) and 2 In at 3.67 Å", "Sn1": "2 In at 3.15 Å, 6 Sn (2 at 3.27 and 4 at 3.67 Å) and 4 Bi at 3.36 Å [distorted cuboctahedron]", "Sn2": "3 In (1 at 3.10 and 2 at 3.58 Å), 6 Sn at 3.12 to 3.52 Å and 2 Bi at 3.39 Å", "Sn3": "2 Bi at 3.15 and 3.44 Å, 3 In (2 at 3.24 and 1 at 3.25 Å) and 7 Sn at 3.25 to 3.67 Å [cuboctahedron]", "Bi": "7 Sn at 3.15 to 3.78 Å, 3 In (1 at 3.16 and 2 at 3.79 Å) and 2 Bi at 3.72 Å"}, "lowest_mixture_of_other_formulas": [{"formula": "Sn", "share_of_atoms": 0.556}, {"formula": "InBi", "space_group": "F-43m", "share_of_atoms": 0.444, "formation_energy_eV_per_atom": -0.04, "structure_is_from": "the Materials Project"}], "energy_above_that_mixture_meV_per_atom": 162, "lower_form_from_a_second_start": {"space_group": "C2/m", "cell": {"a": 12.848, "b": 4.143, "c": 10.73, "beta": 114.54}, "sites": [["In", "4i", 0.1801, 0, 0.2899], ["Sn", "2a", 0, 0, 0], ["Sn", "4i", 0.1275, 0, 0.6829], ["Sn", "4i", 0.4181, 0, 0.5717], ["Bi", "4i", 0.3564, 0, 0.0856]]}}, "structure": {"cell": {"a": 13.225, "b": 5.28, "c": 7.495, "beta": 105.62}, "sites": [["In", "4i", 0.2083, 0, 0.3261], ["Sn", "2a", 0, 0, 0], ["Sn", "4i", 0.1062, 0, 0.6535], ["Sn", "4i", 0.4296, 0, 0.6477], ["Bi", "4i", 0.3526, 0, 0.0512]], "relaxed_in": "r²SCAN+rVV10", "before_relaxation": {"source": "a calculated one from the Alexandria database", "space_group": "C2/m", "cell": {"a": 13.658, "b": 5.259, "c": 7.564, "beta": 107.63}, "sites": [["In", "4i", 0.2164, 0, 0.3321], ["Sn", "2a", 0, 0, 0], ["Sn", "4i", 0.1083, 0, 0.6608], ["Sn", "4i", 0.438, 0, 0.6533], ["Bi", "4i", 0.3415, 0, 0.0189]]}}, "notes_on_the_results": {"notes": ["Started from a learned potential's guess instead, DFT relaxes the crystal into another form, with space group C2/m and 28.87 Å³ per atom, which is 31 meV per atom lower, and which the energy above the hull doesn't count.", "Neighbours in that form: In has 6 Sn at 3.01 to 3.29 Å and 1 Bi at 3.75 Å. Sn1 has 2 In at 3.01 Å and 4 Bi at 3.15 Å. Sn2 has 2 In at 3.15 Å, 2 Bi at 3.17 Å and 4 Sn (2 at 3.21 and 2 at 3.28 Å). Sn3 has 5 Sn (1 at 3.08, 2 at 3.21 and 2 at 3.28 Å), 3 In (2 at 3.11 and 1 at 3.29 Å) and 1 Bi at 3.61 Å. Bi has 5 Sn (2 at 3.15, 2 at 3.17 and 1 at 3.61 Å), 2 Bi at 3.31 Å and 1 In at 3.75 Å.", "The other values and the later notes are of the crystal, and not of that form.", "The InBi in the mixture lies 13 meV per atom below a measured form, which is in space group P4/nmm (COD 9008957).", "No moments survive from a start with parallel spins."]}, "run_times": {"relaxation_and_ground_state": ["The learned potential PET-MAD, first guess at the structure, which DFT may not use (9 atoms): 13 s on 4 vCPUs (AMD EPYC).", "r²SCAN+rVV10 single point, 8 runs (9 atoms): from 8 s (120 k-points, light settings) to 18 s (392 k-points) on 4 vCPUs, summing to 1.8 min.", "r²SCAN+rVV10 relaxation, 4 runs (9 atoms): from 10 s (60 k-points, 8 steps) to 25 s (144 k-points, 10 steps) on 16 vCPUs (AMD EPYC), summing to 79 s.", "r²SCAN+rVV10 relaxation, 3 runs (9 atoms): from 46 s (392 k-points, 7 steps) to 90 s (200 k-points, 15 steps) on 4 vCPUs, summing to 3.6 min.", "r²SCAN+rVV10 single point with band energies (9 atoms, 192 k-points, bands at 282 k-points): 99 s on 4 vCPUs (Intel Xeon Platinum 8124M).", "r²SCAN+rVV10 single point with density of states (9 atoms, 100 k-points, 800-point k-mesh for the density of states): 59 s on 4 vCPUs (Intel Xeon Platinum 8488C).", "r²SCAN+rVV10+SOC single point with density of states (9 atoms, 100 k-points, 800-point k-mesh for the density of states): 38 s on 16 vCPUs (AMD EPYC).", "Together these used 64 vCPU-minutes."]}}